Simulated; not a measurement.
{"film": "amorphous In–Ga–Zn oxide (In:Ga:Zn = 3:2:1)", "defect": "one added H", "series": "Added H atoms in amorphous In–Ga–Zn oxide (In:Ga:Zn = 3:2:1), from site to site", "method": "Plane-wave PAW DFT in our DFT code, at the one k-point (¼, ¼, ¼) and at the film's own fixed lattice. r²SCAN found the structures, with the middle of a smooth cutoff at 330 eV in the searches and then at 540 eV. HSE06, DD-PBE0 and HISS are single points at those structures, at 510 eV. DD-PBE0 has 1/ε∞ = 0.267 of exact exchange, by the film's calculated ε∞, and HISS is a double range-separated hybrid. An even number of electrons was relaxed without spin, and then tested for a lower magnetic state in r²SCAN, but in the hybrids only at saddles with a narrow gap. \"HSE06, relaxed\" is no single point, but has each structure converged again in HSE06. At each charge DFT relaxed starting structures about the site, and for a full shell that stayed there a learned potential proposed more. The lowest form at the site was taken, which needn't be the lowest in the cell. Where hops were searched, it then settled, step by step, into any lower minimum that it reaches with its electrons kept, either over less than 0.2 eV or, if that minimum is no hop away, by a way no higher than its lowest hop. Values are for the settled form unless they say otherwise. H was searched throughout one sphere, of radius 3.5 Å about an O, so its forms lie at different places. At +1 it's a hydroxyl. At −1 it was searched as H⁻ on metal, and separately as a hydroxyl beside two electrons that metals trap within 4.2 Å of the H, and a level takes the lower of those in each method unless it says otherwise. That second search mostly began by drawing two metals together as the O between them made way. It had no learned potential, hops or settling, so how fast its form arises is unknown, and charge 0 wasn't started from it. A hop moves an O or H by over 1.5 Å to another site, or changes what an H is bonded to. It keeps any trapped electrons at every minimum and saddle on its way, and in r²SCAN has a barrier back of at least 0.15 eV. Its barrier is r²SCAN's highest saddle over the start, with no zero-point energy or correction for images. Where it has several, those within 0.1 eV of that one were tested too, and some lower ones, as where its prefactor is large. Its rate adds the waiting time over any of them that lengthens the wait by a quarter or more in some method. An untested one may still be the slowest. A rate is along that one way, and counts no time in any minimum but the start. A hop's end may fall further. A single hop may be undone, so these aren't the activation energies of diffusion. Climbing-image nudged elastic bands (NEBs) ran towards the likeliest neighbouring minima. A saddle was sought at each hump, and any that converged was relaxed down both sides, until saddles, or NEBs with no hump, joined the two ends, or a few rounds had run. The lowest hops found are given, with each sort of end in turn. Rates are from harmonic transition-state theory with quantum modes and no thermal expansion, times Skodje and Truhlar's tunnelling factor for a parabolic barrier. A prefactor is one saddle's rate divided by exp(−barrier/kT), so it includes the zero-point energy, which the barrier leaves out. Every method's rate has r²SCAN's prefactor, in which any other mode within 15 cm⁻¹ of zero counts as 15. The modes are the whole cell's, at the lower cutoff. Structures and charges are r²SCAN's. In, Ga and Zn count as bonded to O within 2.65, 2.35 and 2.5 Å, and to H within 2.45, 2.2 and 2.25. A bond to O is broken or made if it passes that by 0.15 Å on both sides. Coordinates are in Å from the O, the vacant site, the H or the middle of two H.", "film's_making": "The film is modelled by 8 cubic, periodic and stoichiometric cells of 174 atoms, with no surface and no hydrogen of their own. A learned potential cooled each from a melt, at 10 K/ps from 1,900 to 700 K, at no pressure. r²SCAN relaxed the cells to zero pressure, though a cube keeps a shear stress of about 1 GPa, and aged them: it put a vacancy (neutral, and +2) or a proton at each O, or a hydride beside each metal atom, relaxed, undid that and relaxed again, and kept any form that was over 0.04 eV lower with no O–O or metal–metal bond. A wider search can still find lower ones. A sputtered or ALD film isn't made so, and its structure may differ.", "known_errors": "At 34 sites r²SCAN's search was repeated with twice the effort and another seed. Of their 50 lowest barriers, 37 stayed within 0.05 eV. The rest moved by a median of 24%, and three several-fold, mostly as the defect began in another form. At the full cutoff and with opposite finite differences, 12 hops' r²SCAN prefactors moved by 0.08 of a decade (root mean square; 20%), but the harmonic approximation itself wasn't tested. Converged again in cells eight times as large, in r²SCAN at the lower cutoff, 61 barriers moved by 0.10 eV (root mean square; 12% of their mean), and most where the defect rearranges the film widely. Nine more had saddles whose filled level lay over r²SCAN's conduction edge or within 0.3 eV of it, and at least four of those ionised. Even with their electrons kept at the defect, the nine fell by 25% on average (17% in HSE06 at those structures), and two by over 75%. At the same structures, 31 r²SCAN barriers differed in VASP by 0.05 eV (root mean square; 6%). Against the RPA at the same structures, 36 barriers of defects with H were on average 12% lower in r²SCAN, and 7 to 8% in HSE06 and DD-PBE0, while HISS's scattered by 12%. For 24 of bare vacancies, the root mean square difference was 5% in HSE06 and DD-PBE0, 10% in r²SCAN and 14% in HISS. ", "lab_check": "We found no measurement of single hops in a film, or of H⁻'s, so only H⁺'s long-range diffusion was tested. For H⁺ in crystalline In₂O₃, HSE06's diffusivity at 450 °C was 6 times the measured one, within our bar of 30 times, but its activation energy was 44% (0.21 eV) too high, which misses our bar of 25%. In amorphous InGaZnO₄, HSE06's diffusivity (a geometric mean of eight cells) was off from four measured ones by a factor of 12 (from the logarithms' root mean square), within the bar of 30, being about 12 times too low at 100 °C and 19 times too high at 400. Its activation energy was 54% (0.44 eV) over the slope through those four, which misses the bar of 25%, and the other methods' were 46 to 68% over. The search was widened after the first comparison, in which HSE06 had a factor of 14 and 61%. The four are from one study, by way of a later paper's figure, of films rich in H whose ratio we took to be 1:1:1, and don't lie on one line: deuterium's slope up to 200 °C is 0.89 eV, and H's from 300 °C is 1.29. In crystalline ZnO, where we set no bar as measured slopes disagree, HSE06's diffusivity at 300 °C was about 85 times two measured ones, which traps may lower. Models of films' anneals and transistors' drift that were built on like calculations have missed their tests against measurements.", "cell": {"atoms": "In36 Ga24 Zn12 O102", "side_Å": 12.99, "film's_density_g/cm³": 6.15}, "site": "cell 3, site 118, an O that was chosen at random, apart from its cell's others", "charges": [{"charge": "+1", "start": {"hydrogen_is": "a hydroxyl", "hydrogen": [{"nearest_O_Å": 0.987, "next_O_Å": 1.75, "between_those_O_Å": 2.73, "nearest_O's_metals": "Ga at 1.93 Å (5 O), In at 2.23 Å (6 O)", "Bader_charge_e": 0.61}]}, "search": "15 relaxations at neighbouring places, 36 NEBs and 43 saddles", "hops": [{"hop": "the proton moves to another O", "saddles_on_the_way": 2, "H_moves_Å": [3.35], "film's_change": {"furthest_move": "O by 0.49 Å"}, "saddle": {"its_unstable_mode_moves_most": "H", "hydrogen": [{"nearest_O_Å": 1.128, "next_O_Å": 1.46, "between_those_O_Å": 2.57, "nearest_O's_metals": "Ga at 2.03 Å (5 O), In at 2.13 Å (5 O), In at 2.29 Å (6 O)", "Bader_charge_e": 0.62}], "atoms_within_3.5_Å_of_the_moving_H_xyz": "H 0.00 0.00 0.00; O -0.89 0.58 -0.38; O 1.10 -0.93 0.21; Ga 0.12 -2.19 1.16; In 0.13 1.54 -1.98; In -2.04 -1.11 -1.42; O -1.72 -2.19 0.39; O 1.23 2.51 -0.49; O -0.68 -1.12 2.53; Ga -2.44 1.59 0.45; O -0.27 -0.38 -3.00; O 1.41 1.56 2.22; In 1.64 -0.39 2.88; In 2.89 1.73 0.64; O -3.45 -0.16 -0.10", "imaginary_wavenumber_cm⁻¹": 669}, "end": {"hydrogen_is": "a hydroxyl", "hydrogen": [{"nearest_O_Å": 0.978, "next_O_Å": 2.49, "between_those_O_Å": 3.17, "nearest_O's_metals": "Ga at 1.98 Å (5 O), In at 2.16 Å (5 O), In at 2.38 Å (6 O)", "Bader_charge_e": 0.62}]}, "end_over_the_start_eV": {"r²SCAN": 0.99, "HSE06": 1.06, "DD-PBE0": 1.07, "HISS": 1.15, "HSE06, relaxed": 1.06}, "barrier_eV": {"r²SCAN": 1.26, "HSE06": 1.4, "DD-PBE0": 1.43, "HISS": 1.6, "HSE06, relaxed": 1.38}, "barrier's_range_across_methods": {"eV": 0.34, "percent_of_their_mean": 24}, "zero-point_change_eV": -0.16, "rates": {"100 °C": {"prefactor_THz": 4200.0, "log10_of_the_rate_per_second": {"r²SCAN": -1.4, "HSE06": -3.3, "DD-PBE0": -3.7, "HISS": -6.1, "HSE06, relaxed": -3.0}, "range_in_decades": 4.6, "H's_rate_over_D's": 3.6}, "250 °C": {"prefactor_THz": 1200.0, "log10_of_the_rate_per_second": {"r²SCAN": 2.9, "HSE06": 1.6, "DD-PBE0": 1.3, "HISS": -0.4, "HSE06, relaxed": 1.8}, "range_in_decades": 3.3, "H's_rate_over_D's": 2.5}, "400 °C": {"prefactor_THz": 630.0, "log10_of_the_rate_per_second": {"r²SCAN": 5.4, "HSE06": 4.3, "DD-PBE0": 4.1, "HISS": 2.8, "HSE06, relaxed": 4.5}, "range_in_decades": 2.6, "H's_rate_over_D's": 2.0}}}, {"hop": "the proton moves to another O", "saddles_on_the_way": 2, "H_moves_Å": [3.01], "film's_change": {"furthest_move": "Zn by 0.60 Å", "move_over_0.5_Å": "1 Zn", "bonds_broken": "1 Zn–O"}, "saddle": {"its_unstable_mode_moves_most": "H", "hydrogen": [{"nearest_O_Å": 1.152, "next_O_Å": 1.35, "between_those_O_Å": 2.5, "nearest_O's_metals": "Ga at 2.01 Å (5 O), Zn at 2.20 Å (5 O), In at 2.22 Å (5 O)", "Bader_charge_e": 0.6}], "atoms_within_3.5_Å_of_the_moving_H_xyz": "H 0.00 0.00 0.00; O 0.78 -0.76 0.38; O -0.79 1.01 -0.40; In 1.08 1.81 -0.83; Ga -0.35 -1.30 1.95; O -1.04 0.50 2.24; Ga -2.31 0.82 0.68; O -2.68 -0.99 0.40; Zn 1.41 -2.33 -1.02; O 1.40 0.55 -2.61; O -0.59 -2.25 -1.97; In 2.88 -0.42 1.02; O -0.57 -2.97 1.09; O 2.95 1.32 -0.09; Ga 0.16 -0.91 -3.10; O 0.82 3.07 0.98; O -1.56 0.12 -3.11; In -2.01 -2.81 -0.45", "imaginary_wavenumber_cm⁻¹": 690}, "end": {"hydrogen_is": "a hydroxyl", "hydrogen": [{"nearest_O_Å": 0.973, "next_O_Å": 2.17, "between_those_O_Å": 3.14, "nearest_O's_metals": "Ga at 2.04 Å (5 O), In at 2.25 Å (5 O), In at 2.39 Å (6 O)", "Bader_charge_e": 0.57}]}, "end_over_the_start_eV": {"r²SCAN": 1.06, "HSE06": 1.15, "DD-PBE0": 1.16, "HISS": 1.2, "HSE06, relaxed": 1.14}, "barrier_eV": {"r²SCAN": 1.34, "HSE06": 1.35, "DD-PBE0": 1.35, "HISS": 1.39, "HSE06, relaxed": 1.36}, "barrier's_range_across_methods": {"eV": 0.05, "percent_of_their_mean": 4}, "zero-point_change_eV": -0.11, "other_saddles_that_slow_it": [{"over_r²SCAN's_highest_eV": {"r²SCAN": -0.09, "HSE06": -0.05, "DD-PBE0": -0.05, "HISS": -0.07}, "imaginary_wavenumber_cm⁻¹": 136, "zero-point_change_eV": -0.04, "prefactor_THz": {"100 °C": 23.0, "250 °C": 22.0, "400 °C": 21.0}}], "rates": {"100 °C": {"prefactor_THz": 42.0, "log10_of_the_rate_per_second": {"r²SCAN": -4.6, "HSE06": -4.7, "DD-PBE0": -4.8, "HISS": -5.3, "HSE06, relaxed": -4.9}, "range_in_decades": 0.7, "H's_rate_over_D's": 2.7}, "250 °C": {"prefactor_THz": 17.0, "log10_of_the_rate_per_second": {"r²SCAN": 0.2, "HSE06": 0.2, "DD-PBE0": 0.1, "HISS": -0.3, "HSE06, relaxed": 0.0}, "range_in_decades": 0.5, "H's_rate_over_D's": 2.1}, "400 °C": {"prefactor_THz": 10.0, "log10_of_the_rate_per_second": {"r²SCAN": 2.9, "HSE06": 2.9, "DD-PBE0": 2.8, "HISS": 2.5, "HSE06, relaxed": 2.7}, "range_in_decades": 0.4, "H's_rate_over_D's": 1.9}}, "notes": ["Its rates, and H's over D's (in r²SCAN), count the other saddle given too, while the barrier and the prefactor beside them are those of r²SCAN's highest alone. A height over it is from single points at both saddles, as the search left them, with spin tested only at a narrow gap. Relaxed HSE06 takes HSE06's."]}, {"hop": "the proton moves to another O", "saddles_on_the_way": 2, "H_moves_Å": [1.4], "film's_change": {"furthest_move": "In by 1.44 Å", "move_over_0.5_Å": "1 In, 1 Zn and 2 O", "bonds_broken": "2 In–O and 3 Zn–O", "bonds_made": "2 In–O and 2 Zn–O"}, "saddle": {"its_unstable_mode_moves_most": "H", "hydrogen": [{"nearest_O_Å": 1.253, "next_O_Å": 1.27, "between_those_O_Å": 2.39, "nearest_O's_metals": "Ga at 1.94 Å (5 O), In at 2.31 Å (6 O), In at 2.37 Å (6 O)", "Bader_charge_e": 0.6}], "atoms_within_3.5_Å_of_the_moving_H_xyz": "H 0.00 0.00 0.00; O 0.29 1.21 0.19; O -0.51 -1.02 0.57; Ga -0.78 0.59 1.69; O 0.32 -0.35 -2.27; O -2.58 0.48 1.02; In 2.60 1.10 0.20; O 2.64 -0.88 1.18; O 0.63 0.22 2.96; Ga -1.21 -1.40 -2.51; In -0.16 -3.12 0.34; In -2.80 -1.54 0.31; O 1.30 -2.72 -1.19; O -2.88 -0.37 -1.59; Ga 1.48 -1.51 2.61; Ga 2.03 -1.40 -2.33; In -0.01 3.30 -0.87; In -2.92 1.64 -0.91", "imaginary_wavenumber_cm⁻¹": 1406}, "end": {"hydrogen_is": "a hydroxyl", "hydrogen": [{"nearest_O_Å": 0.976, "next_O_Å": 2.08, "between_those_O_Å": 2.99, "nearest_O's_metals": "Ga at 2.00 Å (5 O), In at 2.18 Å (6 O), In at 2.60 Å (6 O)", "Bader_charge_e": 0.61}]}, "end_over_the_start_eV": {"r²SCAN": 0.56, "HSE06": 0.72, "DD-PBE0": 0.74, "HISS": 0.86, "HSE06, relaxed": 0.74}, "barrier_eV": {"r²SCAN": 1.4, "HSE06": 1.56, "DD-PBE0": 1.58, "HISS": 1.74, "HSE06, relaxed": 1.58}, "barrier's_range_across_methods": {"eV": 0.34, "percent_of_their_mean": 22}, "zero-point_change_eV": -0.16, "rates": {"100 °C": {"prefactor_THz": 16000.0, "log10_of_the_rate_per_second": {"r²SCAN": -2.7, "HSE06": -4.8, "DD-PBE0": -5.2, "HISS": -7.3, "HSE06, relaxed": -5.1}, "range_in_decades": 4.6, "H's_rate_over_D's": 10.5}, "250 °C": {"prefactor_THz": 1800.0, "log10_of_the_rate_per_second": {"r²SCAN": 1.8, "HSE06": 0.2, "DD-PBE0": 0.0, "HISS": -1.5, "HSE06, relaxed": 0.1}, "range_in_decades": 3.3, "H's_rate_over_D's": 3.8}, "400 °C": {"prefactor_THz": 730.0, "log10_of_the_rate_per_second": {"r²SCAN": 4.4, "HSE06": 3.2, "DD-PBE0": 3.0, "HISS": 1.8, "HSE06, relaxed": 3.1}, "range_in_decades": 2.5, "H's_rate_over_D's": 2.7}}}]}, {"charge": "−1", "start": {"hydrogen_is": "H on metal", "hydrogen": [{"nearest_O_Å": 2.295, "its_metals": "In at 1.79 Å (5 O), Ga at 1.91 Å (4 O)", "Bader_charge_e": -0.44}]}, "search": "22 relaxations at neighbouring places, 14 NEBs and 17 saddles", "ionising": "It can give electrons to the conduction band, as it becomes a hydroxyl. In r²SCAN the lowest such way found has its top 0.68 eV over the start. That is only an upper bound, and has no rate, since the band lies well over its true edge at this k-point. That way is lower than any hop that was found at this charge, so in r²SCAN it would probably ionise first.", "hops": [{"hop": "H moves among the metals", "saddles_on_the_way": 2, "H_moves_Å": [2.42], "film's_change": {"furthest_move": "O by 1.27 Å", "move_over_0.5_Å": "2 O", "bonds_broken": "4 In–O and 1 Zn–O", "bonds_made": "2 In–O, 1 Ga–O and 1 Zn–O"}, "saddle": {"its_unstable_mode_moves_most": "H", "hydrogen": [{"nearest_O_Å": 2.2, "its_metals": "In at 1.81 Å (4 O), In at 2.21 Å (6 O)", "Bader_charge_e": -0.41}], "atoms_within_3.5_Å_of_the_moving_H_xyz": "H 0.00 0.00 0.00; In 0.55 1.59 0.67; O -0.81 0.48 -1.99; In -2.20 0.06 -0.14; O 1.08 0.12 2.15; Ga 0.70 -0.48 -2.27; O 0.70 -2.01 -1.23; O -1.51 1.97 0.77; O -1.89 -1.23 1.74; Ga -0.21 -1.10 2.71; O 2.72 1.32 0.23; O -2.51 -2.06 -0.69; O 2.37 0.33 -2.52; In 3.18 -0.44 1.34; Ga -0.85 -3.03 -1.53", "imaginary_wavenumber_cm⁻¹": 151}, "end": {"hydrogen_is": "H on metal", "hydrogen": [{"nearest_O_Å": 2.393, "its_metals": "In at 1.79 Å (5 O), In at 2.12 Å (5 O)", "Bader_charge_e": -0.42}]}, "end_over_the_start_eV": {"r²SCAN": 0.49, "HSE06": 0.48, "DD-PBE0": 0.46, "HISS": 0.4, "HSE06, relaxed": 0.49}, "barrier_eV": {"r²SCAN": 0.79, "HSE06": 0.74, "DD-PBE0": 0.72, "HISS": 0.64, "HSE06, relaxed": 0.75}, "barrier's_range_across_methods": {"eV": 0.15, "percent_of_their_mean": 21}, "zero-point_change_eV": 0.03, "rates": {"100 °C": {"prefactor_THz": 1.4, "log10_of_the_rate_per_second": {"r²SCAN": 1.5, "HSE06": 2.2, "DD-PBE0": 2.4, "HISS": 3.5, "HSE06, relaxed": 2.0}, "range_in_decades": 2.0, "H's_rate_over_D's": 1.3}, "250 °C": {"prefactor_THz": 1.7, "log10_of_the_rate_per_second": {"r²SCAN": 4.6, "HSE06": 5.1, "DD-PBE0": 5.3, "HISS": 6.0, "HSE06, relaxed": 5.0}, "range_in_decades": 1.5, "H's_rate_over_D's": 1.2}, "400 °C": {"prefactor_THz": 1.8, "log10_of_the_rate_per_second": {"r²SCAN": 6.3, "HSE06": 6.7, "DD-PBE0": 6.8, "HISS": 7.4, "HSE06, relaxed": 6.6}, "range_in_decades": 1.1, "H's_rate_over_D's": 1.1}}}, {"hop": "H moves among the metals", "saddles_on_the_way": 2, "H_moves_Å": [4.34], "film's_change": {"furthest_move": "O by 0.52 Å", "move_over_0.5_Å": "1 O", "bonds_broken": "1 In–O", "bonds_made": "1 Ga–O"}, "saddle": {"its_unstable_mode_moves_most": "H", "hydrogen": [{"nearest_O_Å": 2.139, "its_metals": "In at 1.69 Å (3 O)", "Bader_charge_e": -0.23}], "atoms_within_3.5_Å_of_the_moving_H_xyz": "H 0.00 0.00 0.00; In 0.34 -0.76 1.47; O 1.86 0.65 -0.83; O -0.84 -2.17 -0.76; O -2.09 0.68 -1.35; O 1.23 1.17 2.08; O -1.62 -0.94 2.11; Ga -1.79 -1.03 -1.95; Ga 1.41 0.70 -2.59; O -0.24 -0.04 -3.16; Zn 2.48 2.00 0.53; Ga 3.12 -0.65 -0.63; Ga 0.71 -3.00 -1.27; O 2.35 -2.11 -1.48", "imaginary_wavenumber_cm⁻¹": 166}, "end": {"hydrogen_is": "H on metal", "hydrogen": [{"nearest_O_Å": 2.451, "its_metals": "Ga at 1.59 Å (4 O)", "Bader_charge_e": -0.41}]}, "end_over_the_start_eV": {"r²SCAN": 0.17, "HSE06": 0.25, "DD-PBE0": 0.26, "HISS": 0.32, "HSE06, relaxed": 0.26}, "barrier_eV": {"r²SCAN": 0.89, "HSE06": 0.83, "DD-PBE0": 0.82, "HISS": 0.75, "HSE06, relaxed": 0.85}, "barrier's_range_across_methods": {"eV": 0.13, "percent_of_their_mean": 16}, "zero-point_change_eV": 0.02, "rates": {"100 °C": {"prefactor_THz": 0.75, "log10_of_the_rate_per_second": {"r²SCAN": -0.1, "HSE06": 0.7, "DD-PBE0": 0.8, "HISS": 1.7, "HSE06, relaxed": 0.4}, "range_in_decades": 1.8, "H's_rate_over_D's": 1.3}, "250 °C": {"prefactor_THz": 0.85, "log10_of_the_rate_per_second": {"r²SCAN": 3.4, "HSE06": 4.0, "DD-PBE0": 4.0, "HISS": 4.7, "HSE06, relaxed": 3.7}, "range_in_decades": 1.3, "H's_rate_over_D's": 1.2}, "400 °C": {"prefactor_THz": 0.9, "log10_of_the_rate_per_second": {"r²SCAN": 5.3, "HSE06": 5.8, "DD-PBE0": 5.8, "HISS": 6.3, "HSE06, relaxed": 5.6}, "range_in_decades": 1.0, "H's_rate_over_D's": 1.2}}}]}], "note_on_the_runs": "A run of rough relaxations has up to four, with the time of all and the steps of the longest.", "run_times": ["rough r²SCAN relaxations of a search, in our DFT code, 10 runs (175 atoms): 102 to 618 s each on 8 vCPUs (AMD EPYC).", "rough r²SCAN bands, with their saddles and descents, in our DFT code, 50 runs (175 atoms): 146 to 1,990 s each on 8 vCPUs (AMD EPYC, Intel Xeon).", "r²SCAN saddle search and single point, in our DFT code, 6 runs (175 atoms): 210 to 319 s each on 8 vCPUs (AMD EPYC).", "single points in HSE06, DD-PBE0, HISS, with the search for lower states, in our DFT code, 9 runs (175 atoms): 843 to 3,078 s each on 16 vCPUs (AMD EPYC, Intel Xeon).", "HSE06 saddle search and single point, in our DFT code, 5 runs (175 atoms): 1,094 to 3,537 s each on 16 vCPUs (Intel Xeon).", "r²SCAN relaxation and single point, in our DFT code, 5 runs (175 atoms): 165 to 294 s each on 8 vCPUs (AMD EPYC).", "HSE06 relaxation and single point, in our DFT code, 4 runs (175 atoms): 804 to 1,419 s each on 16 vCPUs (Intel Xeon).", "the whole cell's rough r²SCAN force constants, by finite differences, in our DFT code, 7 runs (175 atoms): 182 to 221 s each on one H200.", "single points in HSE06, DD-PBE0, HISS, with the search for lower states, in our DFT code (175 atoms): 38 s on one H200.", "HSE06 relaxation and single point, in our DFT code (175 atoms): 21 s on one H200.", "the whole cell's rough r²SCAN force constants, by finite differences, in our DFT code (175 atoms): 197 s on one H100.", "single points in r²SCAN, HSE06, DD-PBE0, HISS, with the search for lower states, in our DFT code, 2 runs (175 atoms): 42 s each on one H100."]}